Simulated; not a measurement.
{"series": "Loss of SiH3 from Sb(SiH3)Z2 as a radical, in the gas", "what_changes": "the ligand Z, which stays", "about": "These values are gathered from the members' own records, and the series may have further members that aren't given here. A pair of members is compared in the methods that have both. The methods disagree on it if two put it in opposite orders, each by more than any stated margin, and it's otherwise too close to tell if one is within that margin. Signs are counted likewise. A percentage is null where the mean size is within the margin. Agreement between methods doesn't show that they're right.", "quantities": [{"quantity": "the reaction's enthalpy at 298 K, in kJ/mol", "methods_and_checks": ["Single points, in Gaussian bases, on PBE0-D3(BJ) structures, with shared vibrational and spin–orbit terms. CCSD(T) is in a triple-zeta basis, with MP2's correction to quadruple zeta. A member may never have been made. The check that follows covers only the members that are marked as within it. On 36 measured main-group bond enthalpies (nearly all to H, halogens or alkyls, and none of them to Ga or In), ωB97M-V is off by a mean of 10 kJ/mol (3.1%), and passes the marks that were set beforehand."], "members": [{"member": "SbH2(SiH3) (Z = H)", "note": "It's within the check.", "ωB97M-V": 242.8, "PBE0-D3(BJ)": 241.1, "r²SCAN-D4": 228.3, "ωB97M(2)": 246.7, "CCSD(T)": 240.7}, {"member": "SbMe2(SiH3) (Z = Me)", "note": "It's within the check.", "ωB97M-V": 242.7, "PBE0-D3(BJ)": 240.1, "r²SCAN-D4": 227.1, "ωB97M(2)": 246.9, "CCSD(T)": 241.3}, {"member": "Sb(SiH3)3 (Z = SiH3, silyl)", "note": "It's within the check.", "ωB97M-V": 250.8, "PBE0-D3(BJ)": 248.6, "r²SCAN-D4": 233.8, "ωB97M(2)": 255.6, "CCSD(T)": 249.5}], "agreement": {"margin": 4.0, "all methods": {"on_each_member's_sign": {"agree": 3, "disagree": 0}, "on_each_pair's_order": {"agree": 2, "disagree": 0, "too_close_to_tell": 1}}, "PBE0-D3(BJ) against ωB97M-V": {"on_each_member's_sign": {"agree": 3, "disagree": 0}, "on_each_pair's_order": {"agree": 2, "disagree": 0, "too_close_to_tell": 1}, "mean_difference": -2.17, "mean_absolute_difference_as_percent_of_the_mean_size": 0.9, "mean_absolute_difference_in_changes_between_members_as_percent_of_their_mean_size": 11.1}, "r²SCAN-D4 against ωB97M-V": {"on_each_member's_sign": {"agree": 3, "disagree": 0}, "on_each_pair's_order": {"agree": 2, "disagree": 0, "too_close_to_tell": 1}, "mean_difference": -15.7, "mean_absolute_difference_as_percent_of_the_mean_size": 6.4, "mean_absolute_difference_in_changes_between_members_as_percent_of_their_mean_size": 30.9}, "ωB97M(2) against ωB97M-V": {"on_each_member's_sign": {"agree": 3, "disagree": 0}, "on_each_pair's_order": {"agree": 2, "disagree": 0, "too_close_to_tell": 1}, "mean_difference": 4.3, "mean_absolute_difference_as_percent_of_the_mean_size": 1.8, "mean_absolute_difference_in_changes_between_members_as_percent_of_their_mean_size": 11.1}, "CCSD(T) against ωB97M-V": {"on_each_member's_sign": {"agree": 3, "disagree": 0}, "on_each_pair's_order": {"agree": 2, "disagree": 0, "too_close_to_tell": 1}, "mean_difference": -1.6, "mean_absolute_difference_as_percent_of_the_mean_size": 0.7, "mean_absolute_difference_in_changes_between_members_as_percent_of_their_mean_size": 9.9}}}, {"quantity": "the length of the bond that breaks, in Å", "methods_and_checks": ["Relaxed in PBE0-D3(BJ), in the DFT code. On 33 measured gas-phase bond lengths, PBE0-D3(BJ) is off by a mean of 0.009 Å (0.5%), and passes the marks that were set beforehand."], "members": [{"member": "SbH2(SiH3) (Z = H)", "PBE0-D3(BJ)": 2.574}, {"member": "SbMe2(SiH3) (Z = Me)", "PBE0-D3(BJ)": 2.57}, {"member": "Sb(SiH3)3 (Z = SiH3, silyl)", "PBE0-D3(BJ)": 2.566}]}]}